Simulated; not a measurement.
{"series": "A metal's adatom takes a ligand from the terrace and desorbs (the metal and its face: W on W(110); the element that it takes: Cl; the atoms of that element that it already has: 3; its other ligands, which are O atoms: 1)", "what_changes": "the atoms of that element on the cell's terrace", "about": "These values are gathered from the members' own records, and the series may have further members that aren't given here. A pair of members is compared in the methods that have both. The methods disagree on it if two put it in opposite orders, each by more than any stated margin, and it's otherwise too close to tell if one is within that margin. Signs are counted likewise. A percentage is null where the mean size is within the margin. Agreement between methods doesn't show that they're right.", "quantities": [{"quantity": "the reaction energy of the ligand's uptake, to the lowest adsorbed product found, in eV", "methods_and_checks": ["Plane-wave PAW DFT on slabs in the DFT code, with no zero-point terms. A learned potential proposed the structures, r²SCAN+rVV10 converged them, and any other method is a single point on those. This sort of step hasn't been checked against measurements. In a related check of 14 measured bonds of H, O, Cl and I atoms to metals, r²SCAN+rVV10 overbound by a mean 12% (28% in the four with a halogen), where RPBE erred by 5%. RPBE has no dispersion term, so can put a state that dispersion binds, as it does a large adsorbed molecule, far too high. The methods' agreement is therefore also counted without it."], "members": [{"member": "1", "note": "Its own record lists a doubt. It counts from a form of the surface 0.27 eV below the prepared one.", "r²SCAN+rVV10": 1.69, "rev-vdW-DF2": 1.66, "RPBE": 1.91}, {"member": "4", "note": "Its own record lists a doubt. It counts from a form of the surface 0.59 eV below the prepared one.", "r²SCAN+rVV10": 1.41, "rev-vdW-DF2": 1.3, "RPBE": 1.2}, {"member": "6", "note": "Its own record lists a doubt. It counts from a form of the surface 0.21 eV below the prepared one.", "r²SCAN+rVV10": 0.69, "rev-vdW-DF2": 0.57, "RPBE": 0.3}], "agreement": {"margin": 0.03, "all methods but RPBE": {"on_each_member's_sign": {"agree": 3, "disagree": 0}, "on_each_pair's_order": {"agree": 3, "disagree": 0}}, "all methods": {"on_each_member's_sign": {"agree": 3, "disagree": 0}, "on_each_pair's_order": {"agree": 3, "disagree": 0}}, "rev-vdW-DF2 against r²SCAN+rVV10": {"on_each_member's_sign": {"agree": 3, "disagree": 0}, "on_each_pair's_order": {"agree": 3, "disagree": 0}, "mean_difference": -0.0867, "mean_absolute_difference_as_percent_of_the_mean_size": 6.9, "mean_absolute_difference_in_changes_between_members_as_percent_of_their_mean_size": 9.0}, "RPBE against r²SCAN+rVV10": {"on_each_member's_sign": {"agree": 3, "disagree": 0}, "on_each_pair's_order": {"agree": 3, "disagree": 0}, "mean_difference": -0.127, "mean_absolute_difference_as_percent_of_the_mean_size": 21.6, "mean_absolute_difference_in_changes_between_members_as_percent_of_their_mean_size": 61.0}}}, {"quantity": "the desorption energy of the lowest adsorbed product found, in eV", "methods_and_checks": ["Plane-wave PAW DFT on slabs in the DFT code, with no zero-point terms. A learned potential proposed the structures, r²SCAN+rVV10 converged them, and any other method is a single point on those. This sort of step hasn't been checked against measurements. In a related check of 14 measured bonds of H, O, Cl and I atoms to metals, r²SCAN+rVV10 overbound by a mean 12% (28% in the four with a halogen), where RPBE erred by 5%. RPBE has no dispersion term, so can put a state that dispersion binds, as it does a large adsorbed molecule, far too high. The methods' agreement is therefore also counted without it."], "members": [{"member": "1", "note": "Its own record lists a doubt.", "r²SCAN+rVV10": 4.91, "rev-vdW-DF2": 4.31, "RPBE": 2.12}, {"member": "4", "note": "Its own record lists a doubt.", "r²SCAN+rVV10": 5.13, "rev-vdW-DF2": 4.6, "RPBE": 2.51}, {"member": "6", "note": "Its own record lists a doubt.", "r²SCAN+rVV10": 4.87, "rev-vdW-DF2": 4.39, "RPBE": 2.18}], "agreement": {"margin": 0.03, "all methods but RPBE": {"on_each_member's_sign": {"agree": 3, "disagree": 0}, "on_each_pair's_order": {"agree": 2, "disagree": 1}}, "all methods": {"on_each_member's_sign": {"agree": 3, "disagree": 0}, "on_each_pair's_order": {"agree": 2, "disagree": 1}}, "rev-vdW-DF2 against r²SCAN+rVV10": {"on_each_member's_sign": {"agree": 3, "disagree": 0}, "on_each_pair's_order": {"agree": 2, "disagree": 1}, "mean_difference": -0.537, "mean_absolute_difference_as_percent_of_the_mean_size": 10.8, "mean_absolute_difference_in_changes_between_members_as_percent_of_their_mean_size": 46.2}, "RPBE against r²SCAN+rVV10": {"on_each_member's_sign": {"agree": 3, "disagree": 0}, "on_each_pair's_order": {"agree": 2, "disagree": 1}, "mean_difference": -2.7, "mean_absolute_difference_as_percent_of_the_mean_size": 54.3, "mean_absolute_difference_in_changes_between_members_as_percent_of_their_mean_size": 65.4}}}, {"quantity": "the reaction energy, to the product in the gas, in eV", "methods_and_checks": ["Plane-wave PAW DFT on slabs in the DFT code, with no zero-point terms. A learned potential proposed the structures, r²SCAN+rVV10 converged them, and any other method is a single point on those. This sort of step hasn't been checked against measurements. In a related check of 14 measured bonds of H, O, Cl and I atoms to metals, r²SCAN+rVV10 overbound by a mean 12% (28% in the four with a halogen), where RPBE erred by 5%. RPBE has no dispersion term, so can put a state that dispersion binds, as it does a large adsorbed molecule, far too high. The methods' agreement is therefore also counted without it."], "members": [{"member": "1", "note": "Its own record lists a doubt. It counts from a form of the surface 0.27 eV below the prepared one.", "r²SCAN+rVV10": 6.6, "rev-vdW-DF2": 5.97, "RPBE": 4.03}, {"member": "4", "note": "Its own record lists a doubt. It counts from a form of the surface 0.59 eV below the prepared one.", "r²SCAN+rVV10": 6.54, "rev-vdW-DF2": 5.9, "RPBE": 3.71}, {"member": "6", "note": "Its own record lists a doubt. It counts from a form of the surface 0.21 eV below the prepared one.", "r²SCAN+rVV10": 5.56, "rev-vdW-DF2": 4.96, "RPBE": 2.48}], "agreement": {"margin": 0.03, "all methods but RPBE": {"on_each_member's_sign": {"agree": 3, "disagree": 0}, "on_each_pair's_order": {"agree": 3, "disagree": 0}}, "all methods": {"on_each_member's_sign": {"agree": 3, "disagree": 0}, "on_each_pair's_order": {"agree": 3, "disagree": 0}}, "rev-vdW-DF2 against r²SCAN+rVV10": {"on_each_member's_sign": {"agree": 3, "disagree": 0}, "on_each_pair's_order": {"agree": 3, "disagree": 0}, "mean_difference": -0.623, "mean_absolute_difference_as_percent_of_the_mean_size": 10.0, "mean_absolute_difference_in_changes_between_members_as_percent_of_their_mean_size": 3.8}, "RPBE against r²SCAN+rVV10": {"on_each_member's_sign": {"agree": 3, "disagree": 0}, "on_each_pair's_order": {"agree": 3, "disagree": 0}, "mean_difference": -2.83, "mean_absolute_difference_as_percent_of_the_mean_size": 45.3, "mean_absolute_difference_in_changes_between_members_as_percent_of_their_mean_size": 49.0}}}]}